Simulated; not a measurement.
{"formula": "CaCuGe2O6", "space_group": "P2_1/c", "property": "magnetic ground state among collinear orders", "method": {"name": "r²SCAN", "program": "dft", "known_error": "On insulators without a U in our tests, it told rightly whether a magnet has a net moment or is an antiferromagnet in 124 of 135, missed measured ordered moments by 0.4 μB on average, and gave an order to 9 of 22 that really have none. Its competing phases and elements may have used one too. Put on one zero, their energies agreed within 0.13 meV per atom in nine of ten, but about one magnetic run in fifty ended in another state."}, "notes": ["The moments are spins alone, and a site's is that within a sphere whose radius is about 0.4 of its atom's shortest bond.", "A label such as O3 counts that element's sites, in the structure's order."], "caution": "Some of these results are doubtful; see the notes after them.", "values": {"magnetic_order": "antiferromagnetic", "kind_of_order_is_decided_in_this_method": true, "net_moment_μB_per_formula_unit": 0.0, "site_moments_μB": {"Cu": [0.69, -0.69], "O3": [0.12, -0.12], "O4": [0.06, -0.06], "O5": [0.06, -0.06]}, "list_of_orders": [{"order": "the ground state's order (spins opposed in none of the Cu–Cu pairs at 3.07 Å, all at 5.51 Å and none at 6.24 Å)", "energy_meV_per_magnetic_atom": -3.6}, {"order": "spins opposed in none of the Cu–Cu pairs at 3.07 Å, all at 5.51 Å and all at 6.24 Å", "energy_meV_per_magnetic_atom": -3.3}, {"order": "spins opposed in all of the Cu–Cu pairs at 3.07 Å, all at 5.51 Å and all at 6.24 Å", "energy_meV_per_magnetic_atom": -3.0}, {"order": "spins opposed in half of the Cu–Cu pairs at 3.07 Å, all at 5.51 Å and all at 6.24 Å", "energy_meV_per_magnetic_atom": -3.0}, {"order": "parallel spins", "energy_meV_per_magnetic_atom": 0}]}, "structure": {"cell": {"a": 10.115, "b": 9.236, "c": 5.188, "beta": 104.35}, "sites": [["Ca", "4e", 0.213, 0.0454, 0.0267], ["Cu", "4e", 0.2743, 0.661, 0.0258], ["Ge", "4e", 0.0073, 0.1488, 0.4193], ["Ge", "4e", 0.4487, 0.1507, 0.6517], ["O", "4e", 0.0608, 0.523, 0.822], ["O", "4e", 0.0999, 0.2522, 0.696], ["O", "4e", 0.1613, 0.6817, 0.2746], ["O", "4e", 0.3474, 0.0151, 0.7226], ["O", "4e", 0.3745, 0.635, 0.7589], ["O", "4e", 0.3978, 0.1912, 0.3038]], "relaxed_in": "r²SCAN", "starting_structure": "a measured one from the Crystallography Open Database"}, "measured": ["Measurements find no magnetic order, down to 4.2 K, by magnetic susceptibility (with a spin-singlet ground state; quoted by Valentí et al., arXiv:cond-mat/0202310, 2002)."], "ground_state": {"method": "r²SCAN", "program": "dft", "energy_above_hull_meV_per_atom": 38}, "notes_on_the_results": {"notes": ["By their coarse meshes of k-points, the list's energies can be several meV off.", "Spins are parallel out to 5.19 Å, and opposed in all of the Cu–Cu pairs at 5.51 Å and in none at 6.24 Å. The spins form (100) layers 4.4 to 5.4 Å apart, two up and two down.", "This is the lowest state found from 14 collinear starts. The list's distances and energies, per Cu, are from rougher runs with fewer k-points, on the structure relaxed from parallel spins. With the full k-points, and relaxed only where that promised a gain, this state lies 3.6 meV per Cu below parallel spins. Relaxing this order promised next to no gain, so its structure is the one to which the parallel start relaxed. The list leaves out further states, from −3.0 up.", "Without a U, the gap in r²SCAN of a compound with moments on an open d shell can be several times too narrow."]}}